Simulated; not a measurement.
{"reaction": "SbH2(OMe) → SbH2 + OMe", "what": "Loss of OMe from dihydrido(methoxo)antimony as a radical, in the gas", "ligands": {"OMe": "methoxo"}, "about": "Each species is calculated as one uncharged molecule in vacuum, in its lowest form found, whatever its form in a real solid, liquid or vapour. Molecules are chosen to fill series, and some have never been made.", "series": ["Loss of OMe from MH2(OMe) as a radical, in the gas", "Loss of X from SbH2X as a radical, in the gas", "Loss of OMe from Sb(OMe)Z2 as a radical, in the gas"], "method": {"program": "The DFT code, in Gaussian basis sets, with all electrons and scalar relativity (X2C).", "structures": "Shapes, conformers and spins were searched with the learned potential OrbMol-v2. The lowest few of each spin were then relaxed in PBE0-D3(BJ), which also gave the harmonic vibrations. That used x2c-TZVPPall on C and H, and the energies' basis on other atoms.", "energies": "Single points on those structures, each with a search for lower electronic states, in x2c-TZVPPall (quadruple zeta from K on) with added diffuse functions, and with no counterpoise correction. Open shells are unrestricted, and so is a singlet where that lowers it. Each species has the spin that is lowest in ωB97M-V, which is the main method. ωB97M(2) is a double hybrid.", "CCSD(T)": "On restricted Hartree–Fock orbitals, in x2c-TZVPPall, plus MP2's change on going to x2c-QZVPPall with added diffuse functions. Hf to Hg instead have cc-pwCVTZ-PP and cc-pwCVQZ-PP, with core potentials. The valence is correlated, with any shells just under it, and the rest is frozen. It isn't extrapolated to a complete basis.", "thermal_terms": "An ideal gas at 1 bar, of rigid rotors with PBE0-D3(BJ)'s unscaled harmonic vibrations. The entropy of modes under about 100 cm⁻¹ is damped by Grimme's formula. Only one conformer counts, so entropies and free energies of floppy molecules are rough. All the methods share these terms, and the spin–orbit shift.", "charges_and_bond_orders": "Intrinsic charges and spin populations come from the DFT code's own form of intrinsic atomic orbitals, and bond orders are Wiberg–Mayer indices in similar orbitals.", "spin_orbit_coupling": "Its shift is that of self-consistent two-component PBE0, in a triple-zeta basis with spin–orbit core potentials on heavy atoms. A light degenerate radical has its first-order lowering instead, and a free F, Cl or Br atom has its hydride's shift plus that lowering (an atom's from the DFT code's built-in PBE atom)."}, "check_against_measurements": "This reaction counts as unchecked, as the check had too few cases like it. On 36 measured main-group bond enthalpies (nearly all to H, halogens or alkyls, and none of them to Ga or In), ωB97M-V is off by a mean of 10 kJ/mol (3.1%), and passes the marks that were set beforehand.", "check_of_the_search": "Of 139 random reactions that were searched again, with 2.5 times the effort and other random starts, 0 of 263 species and 2 of 32 saddles came out over 4 kJ/mol lower. The largest fall in a barrier was 41 kJ/mol (13%). The reaction enthalpies moved by a mean of 0.1 kJ/mol (0.04%). That leaves out 1 whose repeat hadn't ended.", "products_less_reactants": {"enthalpy_at_298_K_kJ_per_mol": {"ωB97M-V": 262.4, "PBE0-D3(BJ)": 251.8, "r²SCAN-D4": 247.3, "ωB97M(2)": 273.6, "CCSD(T)": 271.3}, "agreement": "The 5 values agree on its sign. They span 26 kJ/mol, or 10% of ωB97M-V's.", "its_parts_kJ_per_mol": {"ωB97M-V electronic energy": 279.8, "spin–orbit shift": -1.8, "PBE0-D3(BJ) zero-point energy": -20.8, "heating to 298 K": 5.1}, "PBE0-D3(BJ)_entropy_at_298_K_J_per_mol_K": 159, "ωB97M-V_Gibbs_energy_at_1_bar_kJ_per_mol": {"298 K": 215, "500 K": 183, "700 K": 151}, "D3(BJ)_dispersion's_part_of_PBE0's_value_kJ_per_mol": 6.7}, "the_broken_bond_in_PBE0-D3(BJ)": {"ligand": "OMe", "distances_Å": {"Sb–O": 1.961}, "bond_order": 0.77, "relaxed_force_constant_N_per_m": 315, "ligand's_intrinsic_charge_e": -0.47, "ligand's_Bader_charge_e": -0.62, "electronic_energy_to_part_the_unrelaxed_fragments_kJ_per_mol": 274, "their_relaxation_afterwards_kJ_per_mol": {"the rest": 0, "the ligand": -5}}, "ceilings_on_the_rate": {"method": "A rough ceiling, as no path was searched: the equilibrium constant, times the rate at which the two products would rejoin if every collision of hard spheres 5 Å across did so, and at most kT/h. A barrier to rejoining, a change of spin or the need to line up makes the real rate lower, perhaps by powers of ten. It's the forward rate alone, in the high-pressure limit, so a small molecule at a reactor's pressure can be far slower, and a surface far faster. The rates aren't checked against measurements, and an error of 10 kJ/mol changes one 8-fold at 300 °C. The methods share their entropies, whose error can be tenfold too, and isn't in the spread.", "200 °C": {"log10_of_the_rate_per_s": {"ωB97M-V": -10.7, "PBE0-D3(BJ)": -9.6, "r²SCAN-D4": -9.1, "ωB97M(2)": -12.0, "CCSD(T)": -11.7}, "spread_across_methods_in_powers_of_ten": 2.9, "in_ωB97M-V": {"set_by": "the products' parting", "ΔH_kJ_per_mol": 262, "log10_of_the_prefactor_of_exp(−ΔH/RT)_per_s": 18.2}}, "300 °C": {"log10_of_the_rate_per_s": {"ωB97M-V": -5.7, "PBE0-D3(BJ)": -4.8, "r²SCAN-D4": -4.4, "ωB97M(2)": -6.8, "CCSD(T)": -6.5}, "spread_across_methods_in_powers_of_ten": 2.4, "in_ωB97M-V": {"set_by": "the products' parting", "ΔH_kJ_per_mol": 262, "log10_of_the_prefactor_of_exp(−ΔH/RT)_per_s": 18.1}}, "400 °C": {"log10_of_the_rate_per_s": {"ωB97M-V": -2.2, "PBE0-D3(BJ)": -1.4, "r²SCAN-D4": -1.1, "ωB97M(2)": -3.1, "CCSD(T)": -2.9}, "spread_across_methods_in_powers_of_ten": 2.0, "in_ωB97M-V": {"set_by": "the products' parting", "ΔH_kJ_per_mol": 261, "log10_of_the_prefactor_of_exp(−ΔH/RT)_per_s": 18.0}}}, "species": [{"species": "SbH2(OMe)", "name": "dihydrido(methoxo)antimony", "formula": "CH5OSb", "spin": "singlet", "starts_relaxed": {"by the learned potential": 24, "by DFT, until clearly higher": 3}, "in_PBE0-D3(BJ)": {"bonds_to_the_centre": [{"ligand": "H", "count": 2, "distances_Å": {"Sb–H": 1.724}, "bond_order": 0.94, "relaxed_force_constant_N_per_m": 213, "ligand's_intrinsic_charge_e": -0.13}, {"ligand": "OMe", "count": 1, "distances_Å": {"Sb–O": 1.961}, "bond_order": 0.77, "relaxed_force_constant_N_per_m": 315, "ligand's_intrinsic_charge_e": -0.47}], "angles_degrees": {"H–Sb–H": [89], "H–Sb–O": [95]}, "centre's_charge_e": {"intrinsic": 0.72, "Bader": 1.32}, "dipole_moment_D": 1.08, "highest_filled_level_eV": -7.66, "orbital_gap_eV": 6.51, "zero_point_energy_kJ_per_mol": 144.6, "entropy_at_298_K_J_per_mol_K": 309, "strongest_harmonic_infrared_bands_[cm⁻¹,km/mol]": [[555, 75], [694, 43], [1107, 167], [1907, 385], [2991, 61]], "atoms_Å": "Sb 0.000 0.000 0.000; H 1.203 -1.235 0.006; H -1.127 -1.117 0.675; C -0.748 -1.596 -2.319; O -0.548 -0.282 -1.861; H -1.539 -2.109 -1.758; H -1.046 -1.546 -3.370; H 0.166 -2.198 -2.245"}}, {"species": "SbH2", "name": "antimony dihydride", "formula": "H2Sb", "spin": "doublet", "⟨S²⟩_in_ωB97M-V": 0.754, "starts_relaxed": {"by the learned potential": 8, "by DFT, until clearly higher": 3}, "in_PBE0-D3(BJ)": {"bonds_to_the_centre": [{"ligand": "H", "count": 2, "distances_Å": {"Sb–H": 1.712}, "bond_order": 0.99, "relaxed_force_constant_N_per_m": 225, "ligand's_intrinsic_charge_e": -0.09}], "angles_degrees": {"H–Sb–H": [90]}, "centre's_charge_e": {"intrinsic": 0.17, "Bader": 0.66}, "centre's_intrinsic_spin_population": 1.05, "dipole_moment_D": 0.24, "highest_filled_level_eV": -6.38, "orbital_gap_eV": 3.27, "zero_point_energy_kJ_per_mol": 28.4, "entropy_at_298_K_J_per_mol_K": 235, "strongest_harmonic_infrared_bands_[cm⁻¹,km/mol]": [[839, 34], [1955, 329]], "atoms_Å": "Sb 0.000 0.000 0.000; H -0.379 -0.362 1.630; H 1.387 -0.999 0.090"}}, {"species": "OMe", "name": "methoxyl radical", "formula": "CH3O", "smiles": "C[O]", "spin": "doublet", "⟨S²⟩_in_ωB97M-V": 0.754}], "run_times": ["search over shapes, conformers and spins, with the learned potential OrbMol-v2, 3 runs (3 to 8 atoms): 14 to 34 s each on 4 vCPUs (AMD EPYC).", "PBE0-D3(BJ) relaxations and vibrations, in the DFT code, 3 runs (3 to 8 atoms): 26 to 157 s each on 4 vCPUs (AMD EPYC).", "single points in four functionals, with PBE0's charges and bond orders, in the DFT code, 3 runs (3 to 8 atoms): 16 to 45 s each on 4 vCPUs (AMD EPYC).", "PBE0 single points without and with spin–orbit coupling, in the DFT code, 3 runs (3 to 8 atoms): 5 to 7 s each on 4 vCPUs (AMD EPYC).", "CCSD(T) in a triple-zeta basis, and MP2 in a quadruple-zeta one, in the DFT code (8 atoms): 26 s on 8 vCPUs (AMD EPYC).", "CCSD(T) in a triple-zeta basis, and MP2 in a quadruple-zeta one, in the DFT code, 2 runs (3 to 5 atoms): 6 to 16 s each on 4 vCPUs (AMD EPYC).", "PBE0-D3(BJ) single points of the two unrelaxed fragments, in the DFT code (3 atoms): 9 s on 4 vCPUs (AMD EPYC)."]}